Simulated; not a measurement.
{"formula": "Tl8HgS4", "space_group": "R-3m", "property": "optical response and colour of a metal", "method": {"name": "r²SCAN+rVV10", "program": "dft", "known_error": "In our tests on 21 metals, its reflectance near 633 nm missed the measured one by 4 percentage points in the median, but by 19 to 28 in copper, TiN and AuAl₂, and in an earlier test by 38 in VN."}, "notes": ["The spectrum is that of independent particles, without local fields or spin–orbit coupling. The free electrons' damping isn't calculated, but taken as 0.1 eV. The transitions between bands are smeared by 0.1 eV, and their lifetimes, which would smooth peaks and dips, are left out.", "A reflectance is a flat surface's at normal incidence, and the colour is that of its mirror reflection in daylight. They and ε are means over polarisations. The film is free-standing and has that mean ε, and the sunlight is AM1.5G. The sphere is far smaller than the wavelength, and a value for a range is a mean over photon energy. The dip is the lowest clear local minimum from 390 to 750 nm, and its place is only rough."], "caution": "Some of these results are doubtful; see the notes after them.", "structure": {"cell": {"a": 8.231, "c": 21.007}, "sites": [["Tl", "6c", 0, 0, 0.2488], ["Tl", "18h", 0.1617, 0.8383, 0.5797], ["Hg", "3a", 0, 0, 0], ["S", "3b", 0, 0, 0.5], ["S", "9d", 0.5, 0, 0.5]], "relaxed_in": "r²SCAN+rVV10", "starting_structure": "a calculated one from the Alexandria database"}, "values": {"unscreened_plasma_energy_of_free_electrons_eV": null, "polarisation_of_plasmon_and_onset": "none, as they are those of the mean ε", "lowest_plasmon_eV": null, "interband_onset_eV": null, "reflectance_percent": {"450 nm": 38, "550 nm": 38, "633 nm": 41, "650 nm": 42}, "permittivity_at_633_nm": {"ε1": 11, "ε2": 13}, "dip_in_reflectance": {"wavelength_nm": 490, "reflectance_percent": 36}, "interband_ε2": {"0.5 eV": 1.6, "0.75 eV": 1.7, "1 eV": 3.0, "1.25 eV": 5.8, "1.5 eV": 8.1, "2 eV": 13, "3 eV": 13, "5 eV": 6.0}, "colour_CIELAB": {"L*": 68, "a*": 2, "b*": 0, "C*": 2}, "sunlight_absorbed_by_an_opaque_piece_percent": 62, "daylight_through_a_10_nm_film_percent": 36, "width_of_hyperbolic_range_eV": 0.0, "absorption_of_a_small_sphere_in_water_um2_per_um3": {"400 to 700 nm": 9.9, "700 to 1350 nm": 2.3}, "mean_interband_ε2_from_800_to_2500_nm": 4.0}, "ground_state": {"method": "r²SCAN+rVV10", "program": "dft", "energy_above_hull_meV_per_atom": 61, "magnetic_order": "none"}, "notes_on_the_results": {"notes": ["In this method it is a semimetal, whose few free carriers depend on how the Fermi level is smeared. Their plasma energy comes out about 0.1 eV (0.1 across c and 0.2 along c), which is too rough to count as a value, and the plasmon gets none either.", "Up to 8 eV, the mean ε₂ of the transitions between bands has local peaks of 13 at 2.0 eV and 16 at 3.4 eV. It is already over 1 at 0.3 eV, the lowest energy that is looked at, so no onset is given.", "At 633 nm, depending on the polarisation, it reflects 40% across c and 44% along c, a contrast of 4 points.", "The absorption of a small sphere of it in water has no strong, clear peak between 0.5 and 5 eV, but rises to 79 μm² per μm³ by 5 eV. The sphere's plasmon needs ε₁ near −3.5 and a small ε₂.", "From 7.22 eV to 7.35 eV, ε₁ is negative for one polarisation and positive for another, and that is the widest of several such stretches. But to count as hyperbolic it has to be larger in size than ε₂ in both, and no such range is 0.05 eV wide. Within that stretch it comes nearest at 7.28 eV, where ε is −0.62 + 3.4i across c and 0.05 + 2.7i along c.", "The remaining notes are on the crystal's structure and ground state.", "The ground state's bands, in r²SCAN+rVV10, touch or overlap only slightly, and that functional can close a real gap."]}, "run_times": {"this_property": ["r²SCAN+rVV10 single point with independent-particle optics (13 atoms, 162 k-points, 81-point k-mesh for the optics, 184 bands, k·p interpolation between the k-points): 15 s on 16 vCPUs (AMD EPYC)."]}}